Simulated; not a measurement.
{"formula": "Cs3NaZn2F9", "space_group": "P-3m1", "property": "band gap", "method": {"name": "HSE06, without phonons or spin–orbit coupling", "program": "dft", "known_error": "In our tests HSE06 and r²SCAN disagreed on which magnets are half-metals, as on Co₂MnSi and Co₂FeSi, and we have no test of one spin's gap against measurement."}, "notes": ["HSE06 exaggerates a metal's splitting of the spins, and can make a half-metal of one that really has no such gap, or no moments.", "The calculation keeps the crystal's symmetry, so it could miss a gap that needs orbitals or charges to order, or atoms to pair.", "The remaining notes are on the crystal's structure and ground state.", "Without a U, r²SCAN can turn an insulating oxide or halide with moments into a metal.", "r²SCAN can give a metal moments that are too large, or that the real one lacks, and can choose the wrong order."], "caution": "The crystal's structure or ground state is in some doubt; see the notes after the results.", "structure": {"cell": {"a": 6.061, "c": 7.48}, "sites": [["Cs", "1a", 0, 0, 0], ["Cs", "2d", "1/3", "2/3", 0.343], ["Na", "1b", 0, 0, 0.5], ["Zn", "2d", "1/3", "2/3", 0.8422], ["F", "3e", 0.5, 0, 0], ["F", "6i", 0.1801, 0.8199, 0.6929]], "relaxed_in": "r²SCAN", "starting_structure": "a calculated one from the Alexandria database"}, "values": {"band_gap_eV": 0.0, "gap_of_one_spin_eV": 7.97, "sizes_of_the_largest_moments_within_atomic_spheres_μB": {"Zn": 0.12, "F": 0.11}}, "ground_state": {"method": "r²SCAN", "program": "dft", "energy_above_hull_meV_per_atom": 13, "band_gap_eV": 0.0, "magnetic_order": "ferromagnetic", "kind_of_order_is_decided_in_this_method": false}, "notes_on_the_results": {"notes": ["It is a half-metal in HSE06: the majority spin has a gap of 7.97 eV, with the Fermi level about 0.8 eV above the gap's lower edge.", "In r²SCAN it is a half-metal too.", "The remaining notes are on the crystal's structure and ground state.", "The magnetic order is undecided, since a rougher run with opposed spins, which are slight within the atomic spheres, ended near or below parallel spins and wasn't followed up.", "The ground state's Fermi level lies about 0.1 eV below a gap of about 6.0 eV, with 1 hole between them for every 15 atoms."]}, "run_times": {"this_property": ["HSE06 single point with band energies (15 atoms, 100 k-points, bands at 6 k-points, spin-polarised): 1.8 min on 16 vCPUs (Intel Xeon)."]}}